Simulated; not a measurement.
{"formula": "Sr2TeSe", "space_group": "P4/mmm", "property": "relaxed structure and formation energy", "method": {"name": "r²SCAN+rVV10", "program": "dft"}, "notes": ["A learned potential took the relaxation's first steps, and DFT finished it. No distortion of lower symmetry was looked for, except any that an order of spins or orbitals brings, so the crystal may be unstable against one.", "The values with spin–orbit coupling rest on a further run, with no atom moved. All the others leave it out.", "The hull is built from a list of measured and predicted phases of these elements, in the same method. Most of those were relaxed by a learned potential and then loosely by DFT, which in a few left the potential's cell as it was.", "A label such as Sr1 counts that element's sites, in the structure's order.", "The formation energy is relative to fcc Sr (ferromagnetic in r²SCAN+rVV10, unlike the real metal; the moments lower that metal by about 8 meV per Sr atom), trigonal Te and trigonal Se.", "The gap in r²SCAN+rVV10 is typically 20 to 30% too narrow, by our tests.", "With spin–orbit coupling a gap in r²SCAN+rVV10 is usually too narrow, so it needn't be nearer the real one than the gap without."], "caution": "Some of these results are doubtful; see the notes after them.", "values": {"formation_energy_eV_per_atom": -2.171, "energy_above_hull_meV_per_atom": 43, "cohesive_energy_eV_per_atom": 4.44, "band_gap_eV": 2.26, "gap_is_direct": true, "least_direct_gap_eV": 2.26, "density_g_per_cm3": 4.68, "volume_Å3_per_atom": 33.87, "magnetic_order": "none", "formation_energy_with_spin_orbit_eV_per_atom": -2.166, "band_gap_with_spin_orbit_eV": 2.03, "least_direct_gap_with_spin_orbit_eV": 2.03, "dimensions_of_bonding": 3, "is_polar": false, "nearest_neighbours_Å": {"Sr–Se": 3.24, "Sr–Te": 3.24}, "neighbours": {"Sr1": "4 Se at 3.24 Å and 2 Te at 3.24 Å [SrSe₄Te₂ octahedron]", "Sr2": "4 Te at 3.24 Å and 2 Se at 3.24 Å [SrTe₄Se₂ octahedron]", "Te": "6 Sr at 3.24 Å", "Se": "6 Sr at 3.24 Å"}, "lowest_mixture_of_other_formulas": [{"formula": "SrSe", "space_group": "Fm-3m", "share_of_atoms": 0.5, "formation_energy_eV_per_atom": -2.388, "structure_is_from": "the Materials Project"}, {"formula": "SrTe", "space_group": "Fm-3m", "share_of_atoms": 0.5, "formation_energy_eV_per_atom": -2.04, "structure_is_from": "the Materials Project"}], "energy_above_that_mixture_meV_per_atom": 43}, "structure": {"cell": {"a": 4.575, "c": 6.471}, "sites": [["Sr", "1a", 0, 0, 0], ["Sr", "1d", 0.5, 0.5, 0.5], ["Te", "1b", 0, 0, 0.5], ["Se", "1c", 0.5, 0.5, 0]], "relaxed_in": "r²SCAN+rVV10", "before_relaxation": {"source": "a calculated one from the Alexandria database", "space_group": "P4/mmm", "cell": {"a": 4.614, "c": 6.527}, "sites": [["Sr", "1a", 0, 0, 0], ["Sr", "1d", 0.5, 0.5, 0.5], ["Te", "1b", 0, 0, 0.5], ["Se", "1c", 0.5, 0.5, 0]]}}, "notes_on_the_results": {"notes": ["Through its 2 Te and 4 Se, Sr1 shares edges with 12 Sr, and corners with 6 Sr (Sr–Se/Te–Sr 180°). Through its 4 Te and 2 Se, Sr2 shares edges with 12 Sr, and corners with 6 Sr (Sr–Te/Se–Sr 180°).", "Another structure of this formula, one from Alexandria in space group R-3m, lies 26 meV per atom below the crystal. That structure has a formation energy of −2.197 eV per atom and 33.7 Å³ per atom, and is listed with 4 atoms in its primitive cell. On its own mesh of k-points, that structure's gap is 2.1 eV in r²SCAN+rVV10.", "No moments survive from a start with parallel spins.", "The band gap is direct, at Γ."], "on_the_method": {"known_error": "On compounds with a large volume per atom in our tests, it missed measured formation enthalpies by 0.06 eV per atom and volumes by 1.7% on average. Its competing phases and elements may have used any of our builds. Put on one zero, their energies agreed within 0.13 meV per atom in nine of ten, but about one magnetic run in fifty ended in another state."}}, "run_times": {"relaxation_and_ground_state": ["The learned potential PET-MAD, first guess at the structure, which DFT may not use (4 atoms): 10 s on 4 vCPUs (AMD EPYC).", "r²SCAN+rVV10 single point, 3 runs (4 atoms): from 5 s (75 k-points) to 6 s (256 k-points) on 4 vCPUs (AMD EPYC), summing to 17 s.", "r²SCAN+rVV10 relaxation (4 atoms, 64 k-points, 4 steps): 7 s on 4 vCPUs (AMD EPYC).", "r²SCAN+rVV10 single point with band energies, 3 runs (4 atoms, 64 k-points): from 3 s (bands at 7 k-points) to 9 s (bands at 66 k-points) on 4 vCPUs (AMD EPYC), summing to 17 s.", "r²SCAN+rVV10+SOC single point with band energies (4 atoms, 75 k-points, bands at 8 k-points): 7 s on 4 vCPUs (AMD EPYC).", "r²SCAN+rVV10+SOC single point with band energies (4 atoms, 75 k-points, with a search for the band edges over many further k-points): 6 s on 16 vCPUs (AMD EPYC).", "Together these used 5.5 vCPU-minutes."]}}